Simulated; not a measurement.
{"formula": "Y2Cu2Ga", "space_group": "Immm", "property": "electric field gradients and quadrupole couplings", "method": {"name": "r²SCAN", "program": "dft", "known_error": "In our tests on 74 crystals, none a known magnet or with a U, 83 quadrupole couplings lay typically 10% from the measured ones, but small ones can be far off, and in four salts with nearly degenerate d orbitals Fe's Mössbauer splittings were mostly 1.6 to 3 times too large."}, "notes": ["The gradients are for atoms at rest. Vzz is the tensor's principal value of largest size. A coupling is the size of eQVzz/h, for the isotope's tabulated quadrupole moment Q (Stone, IAEA, INDC(NDS)-0833, 2021).", "The gradients are those of the magnetic state, whose order, uneven filling of the orbitals or slight distortion can give a site a gradient or an asymmetry that the structure's symmetry forbids. Where it makes a site's atoms differ, the largest is given. An NQR line leaves out the hyperfine field of that order, which would split it."], "caution": "Some of these results are doubtful; see the notes after them.", "values": {"sites": {"Y": {"Vzz_1e21_V_per_m2": 2.21, "asymmetry": 0.54}, "Cu": {"Vzz_1e21_V_per_m2": 4.48, "asymmetry": 0.17, "Vzz_axis": "along c", "isotope": "63Cu", "quadrupole_coupling_size_MHz": 23.8, "highest_NQR_line_MHz": 12.0}, "Ga": {"Vzz_1e21_V_per_m2": 2.12, "asymmetry": 0.25, "isotope": "69Ga", "quadrupole_coupling_size_MHz": 8.75, "highest_NQR_line_MHz": 4.42}}}, "structure": {"cell": {"a": 4.186, "b": 5.429, "c": 8.605}, "sites": [["Y", "4i", 0, 0, 0.3001], ["Cu", "4g", 0, 0.2675, 0], ["Ga", "2b", 0, 0.5, 0.5]], "relaxed_in": "r²SCAN", "starting_structure": "a calculated one from the Alexandria database"}, "ground_state": {"method": "r²SCAN", "program": "dft", "energy_above_hull_meV_per_atom": 38, "magnetic_order": "ferromagnetic", "kind_of_order_is_decided_in_this_method": false}, "notes_on_the_results": {"notes": ["By Löwdin's projections, Cu's d orbitals hold 9.69 electrons, and dxy + dx²−y² − (dxz + dyz)/2 − dz² is +0.01, with z along the axis of Vzz. These counts move charge from anions to cations, so they compare only between sites with like neighbours, and to about 0.03 electron. A positive imbalance makes Vzz more positive, but uneven p orbitals, which aren't counted, often outweigh it.", "At Y and Ga, a coarser mesh of k-points may change the gradient by up to a quarter, or by 0.04 × 10²¹ V/m² where it is small.", "The remaining notes are on the crystal's structure and ground state.", "The magnetic order is undecided, since a rougher run with opposed spins, which are slight within the atomic spheres, ended near or below parallel spins and wasn't followed up. DFT often gives a metal weak moments that the real one lacks, so this one's may not be real."]}, "run_times": {"this_property": ["r²SCAN single point with electric field gradients, 2 runs (5 atoms, spin-polarised): 64 s (4,000 k-points) and 64 s (1,920 k-points) on 16 vCPUs (Intel Xeon).", "r²SCAN single point (5 atoms, 864 k-points, spin-polarised): 72 s on 4 vCPUs (Intel Xeon).", "Together these used 39 vCPU-minutes."]}}